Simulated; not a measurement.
{"formula": "Sc4FeIn3", "space_group": "P4/mmm", "property": "relaxed structure and formation energy", "method": {"name": "r²SCAN", "program": "dft", "known_error": "On magnetic metals in our tests, it missed measured formation enthalpies by 0.08 eV per atom and volumes by 2% on average. Its competing phases and elements may have used any of our builds. Put on one zero, their energies agreed within 0.13 meV per atom in nine of ten, but about one magnetic run in fifty ended in another state."}, "notes": ["A learned potential took the relaxation's first steps, and DFT finished it. No distortion of lower symmetry was looked for, except any that an order of spins or orbitals brings, so the crystal may be unstable against one.", "The hull is built from a list of measured and predicted phases of these elements, in the same method. Most of those were relaxed by a learned potential and then loosely by DFT, which in a few left the potential's cell as it was.", "In our tests the cohesive energies of 22 transition metals missed by 0.4 eV per atom on average, and a compound carries its elements' errors in proportion.", "The states at the Fermi level are averaged over about 0.1 eV.", "A label such as Sc1 counts that element's sites, in the structure's order.", "The formation energy is relative to hcp Sc (ferromagnetic in r²SCAN, unlike the real metal; the moments lower that metal by about 40 meV per Sc atom), ferromagnetic bcc Fe and tetragonal In.", "Our list of phases has no other structure of this formula, so none was compared.", "r²SCAN puts the magnetic metals Cr, Fe and Co too low in energy beside many of their compounds, so one that has been made can seem unstable, most of all where that element is among its competing phases. In our tests, the formation energies of CoSb, Co₂P, Zr₂Co, HfCo₂, FeGe, FeSi and Cr₃Si lay about 0.1 to 0.2 eV per atom above measured ones, but those of Pt's alloys with Cr or Fe (CrPt₃, FePt, FePt₃ and Fe₃Pt) lay about as far below.", "r²SCAN can give a metal moments that are too large, or that the real one lacks, and can choose the wrong order."], "values": {"formation_energy_eV_per_atom": -0.426, "energy_above_hull_meV_per_atom": 42, "cohesive_energy_eV_per_atom": 3.92, "band_gap_eV": 0.0, "states_at_fermi_level_per_eV_per_atom": 0.55, "unenhanced_sommerfeld_coefficient_mJ_per_K2_per_mol_of_atoms": 1.3, "density_g_per_cm3": 5.77, "volume_Å3_per_atom": 20.88, "magnetic_order": "antiferromagnetic", "kind_of_order_is_decided_in_this_method": true, "net_moment_μB_per_formula_unit": 0.0, "dimensions_of_bonding": 3, "is_polar": false, "nearest_neighbours_Å": {"Sc–Fe": 2.77, "Sc–In": 3.11}, "neighbours": {"Sc1": "4 Fe at 2.77 Å, 5 Sc (1 at 3.04 and 4 at 3.28 Å) and 4 In at 3.12 Å", "Sc2": "8 In (4 at 3.11 and 4 at 3.12 Å) and 4 Sc at 3.28 Å [cuboctahedron]", "Fe": "8 Sc at 2.77 Å [cube]", "In1": "8 Sc at 3.12 Å and 4 In at 3.28 Å [cuboctahedron]", "In2": "8 Sc (4 at 3.11 and 4 at 3.12 Å) and 4 In at 3.28 Å"}, "shortest_distances_of_other_pairs_Å": {"Fe–Fe": 3.28, "Fe–In": 3.61}, "lowest_mixture_of_other_formulas": [{"formula": "ScIn", "space_group": "P4/mmm", "share_of_atoms": 0.625, "formation_energy_eV_per_atom": -0.556, "structure_is_from": "the Materials Project"}, {"formula": "ScFe2", "space_group": "Fd-3m", "share_of_atoms": 0.188, "formation_energy_eV_per_atom": -0.164, "structure_is_from": "the Materials Project"}, {"formula": "Sc2In", "space_group": "P6_3/mmc", "share_of_atoms": 0.188, "formation_energy_eV_per_atom": -0.477, "structure_is_from": "the Materials Project"}], "energy_above_that_mixture_meV_per_atom": 42}, "structure": {"cell": {"a": 3.276, "c": 15.566}, "sites": [["Sc", "2g", 0, 0, 0.0977], ["Sc", "2g", 0, 0, 0.3654], ["Fe", "1c", 0.5, 0.5, 0], ["In", "1d", 0.5, 0.5, 0.5], ["In", "2h", 0.5, 0.5, 0.2321]], "relaxed_in": "r²SCAN", "before_relaxation": {"source": "a calculated one from the Alexandria database", "space_group": "P4/mmm", "cell": {"a": 3.188, "c": 16.311}, "sites": [["Sc", "2g", 0, 0, 0.0914], ["Sc", "2g", 0, 0, 0.3646], ["Fe", "1c", 0.5, 0.5, 0], ["In", "1d", 0.5, 0.5, 0.5], ["In", "2h", 0.5, 0.5, 0.2313]]}}, "run_times": {"relaxation_and_ground_state": ["The learned potential PET-OMat, first guess at the structure, which DFT may not use (8 atoms): 7 s on 4 vCPUs (AMD EPYC).", "r²SCAN single point, 7 runs (8 atoms): from 11 s (288 k-points, light settings) to 34 s (512 k-points, spin-polarised) on 4 vCPUs (AMD EPYC), summing to 2.4 min.", "r²SCAN single point, 10 runs (spin-polarised): from 11 s (16 atoms, 144 k-points, light settings) to 59 s (32 atoms, 144 k-points, light settings) on 16 vCPUs (AMD EPYC), summing to 4.5 min.", "r²SCAN relaxation, 2 runs (256 k-points, spin-polarised): 24 s (16 atoms, 4 steps) and 26 s (8 atoms, 6 steps) on 16 vCPUs (AMD EPYC).", "r²SCAN single point (8 atoms, 256 k-points, spin-polarised, light settings): 32 s on 4 vCPUs (AMD EPYC).", "r²SCAN single point, 2 runs (16 atoms, 128 k-points, spin-polarised, light settings): 16 to 21 s each on 16 vCPUs (AMD EPYC).", "r²SCAN single point with band energies (16 atoms, 256 k-points, bands at 100 k-points, spin-polarised): 36 s on 16 vCPUs (AMD EPYC).", "Together these used 2.0 vCPU-hours."]}}